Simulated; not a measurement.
{"formula": "ScCoPdZn", "space_group": "F-43m", "property": "relaxed structure and formation energy", "method": {"name": "r²SCAN", "program": "dft", "known_error": "On magnetic metals in our tests, it missed measured formation enthalpies by 0.08 eV per atom and volumes by 2% on average. Its competing phases and elements may have used any of our builds. Put on one zero, their energies agreed within 0.13 meV per atom in nine of ten, but about one magnetic run in fifty ended in another state."}, "notes": ["A learned potential took the relaxation's first steps, and DFT finished it. No distortion of lower symmetry was looked for, except any that an order of spins or orbitals brings, so the crystal may be unstable against one.", "The hull is built from a list of measured and predicted phases of these elements, in the same method. Most of those were relaxed by a learned potential and then loosely by DFT, which in a few left the potential's cell as it was.", "In our tests the cohesive energies of 22 transition metals missed by 0.4 eV per atom on average, and a compound carries its elements' errors in proportion.", "The states at the Fermi level are averaged over about 0.1 eV.", "Our list of phases has no other structure of this formula, so none was compared.", "r²SCAN puts the magnetic metals Cr, Fe and Co too low in energy beside many of their compounds, so one that has been made can seem unstable, most of all where that element is among its competing phases. In our tests, the formation energies of CoSb, Co₂P, Zr₂Co, HfCo₂, FeGe, FeSi and Cr₃Si lay about 0.1 to 0.2 eV per atom above measured ones, but those of Pt's alloys with Cr or Fe (CrPt₃, FePt, FePt₃ and Fe₃Pt) lay about as far below.", "r²SCAN can give a metal moments that are too large, or that the real one lacks, and can choose the wrong order."], "caution": "Some of these results are doubtful; see the notes after them.", "structure": {"cell": {"a": 6.181}, "sites": [["Sc", "4a", 0, 0, 0], ["Co", "4c", 0.25, 0.25, 0.25], ["Pd", "4d", 0.75, 0.75, 0.75], ["Zn", "4b", 0.5, 0.5, 0.5]], "relaxed_in": "r²SCAN", "before_relaxation": {"source": "a calculated one from the Open Quantum Materials Database", "space_group": "F-43m", "cell": {"a": 6.17}, "sites": [["Sc", "4a", 0, 0, 0], ["Co", "4c", 0.25, 0.25, 0.25], ["Pd", "4d", 0.75, 0.75, 0.75], ["Zn", "4b", 0.5, 0.5, 0.5]]}}, "values": {"formation_energy_eV_per_atom": -0.456, "energy_above_hull_meV_per_atom": 99, "cohesive_energy_eV_per_atom": 4.04, "band_gap_eV": 0.0, "states_at_fermi_level_per_eV_per_atom": 0.35, "unenhanced_sommerfeld_coefficient_mJ_per_K2_per_mol_of_atoms": 0.82, "density_g_per_cm3": 7.75, "volume_Å3_per_atom": 14.76, "magnetic_order": "antiferromagnetic", "kind_of_order_is_decided_in_this_method": true, "net_moment_μB_per_formula_unit": 0.0, "dimensions_of_bonding": 3, "is_polar": false, "nearest_neighbours_Å": {"Co–Zn": 2.68, "Sc–Co": 2.68, "Sc–Pd": 2.68}, "neighbours": {"Sc": "4 Co at 2.68 Å, 4 Pd at 2.68 Å and 6 Zn at 3.09 Å", "Co": "4 Sc at 2.68 Å, 4 Zn at 2.68 Å and 6 Pd at 3.09 Å", "Pd": "4 Sc at 2.68 Å, 4 Zn at 2.68 Å and 6 Co at 3.09 Å", "Zn": "4 Co at 2.68 Å, 4 Pd at 2.68 Å and 6 Sc at 3.09 Å"}, "lowest_mixture_of_other_formulas": [{"formula": "ScPdZn", "space_group": "Cmcm", "share_of_atoms": 0.75, "formation_energy_eV_per_atom": -0.739, "structure_is_from": "the Materials Project"}, {"formula": "Co", "share_of_atoms": 0.25}], "energy_above_that_mixture_meV_per_atom": 99}, "notes_on_the_results": {"notes": ["The formation energy is relative to hcp Sc (ferromagnetic in r²SCAN, unlike the real metal; the moments lower that metal by about 40 meV per Sc atom), ferromagnetic fcc Co (lower in r²SCAN than its usual form), fcc Pd (ferromagnetic in r²SCAN, unlike the real metal; the moments lower that metal by about 10 meV per Pd atom) and hcp Zn.", "In its magnetic order, a distortion strains the crystal by up to 1.9%, which is averaged out in the structure that is given."]}, "run_times": {"relaxation_and_ground_state": ["The learned potential PET-OMat, first guess at the structure, which DFT may not use (4 atoms): 9 s on 4 vCPUs (AMD EPYC).", "r²SCAN single point, 6 runs: from 7 s (4 atoms, 6×6×6 k-mesh, spin-polarised) to 46 s (8 atoms, 512 k-points, spin-polarised, light settings) on 4 vCPUs (Intel Xeon), summing to 1.9 min.", "r²SCAN single point, 4 runs (spin-polarised): from 8 s (16 atoms, 256 k-points, light settings) to 60 s (16 atoms, 1,024 k-points) on 16 vCPUs (AMD EPYC), summing to 1.9 min.", "r²SCAN relaxation (4 atoms, 9×9×9 k-mesh, spin-polarised, 5 steps): 14 s on 4 vCPUs (Intel Xeon).", "r²SCAN relaxation, 2 runs (spin-polarised, 4 steps): 14 s (4 atoms, 15×15×15 k-mesh) and 23 s (16 atoms, 144 k-points) on 16 vCPUs (AMD EPYC).", "r²SCAN single point with band energies (16 atoms, 1,024 k-points, bands at 100 k-points, spin-polarised): 85 s on 16 vCPUs (Intel Xeon).", "Together these used 72 vCPU-minutes."]}}